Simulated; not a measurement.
{"formula": "FeBe2", "space_group": "P6_3/mmc", "property": "Raman spectrum", "method": {"name": "harmonic modes at Γ, from force constants by displacements in r²SCAN", "program": "The DFT code, with our own scripts for the modes and their symmetries", "known_error": "In our tests on 8 metals, half of 23 measured Raman lines were met within 2.1%, but three were 13 to 15% off."}, "notes": ["The lines' areas aren't calculated.", "Scattering by magnons is left out.", "The k-points can move a metal's low modes far: in our tests a denser mesh raised one by half in one metal, and made a large imaginary one real in another.", "The remaining notes are on the crystal's structure and ground state.", "r²SCAN can give a metal moments that are too large, or that the real one lacks, and can choose the wrong order."], "caution": "Some of these results are doubtful; see the notes after them.", "values": {"lines_allowed_by_symmetry": 7, "strongest_line_cm-1": null, "strongest_line_percent_of_area": null, "strongest_line_efficiency_1e-9_per_cm_per_sr": null, "total_efficiency_1e-9_per_cm_per_sr": null, "lines": [{"frequency_cm-1": 239, "symmetry": "E2g", "kinetic_energy_and_motion": "Fe 94%"}, {"frequency_cm-1": 249, "symmetry": "E1g", "kinetic_energy_and_motion": "Fe 100%"}, {"frequency_cm-1": 260, "symmetry": "A1g", "kinetic_energy_and_motion": "Fe 100%"}, {"frequency_cm-1": 408, "symmetry": "E2g", "kinetic_energy_and_motion": "Be 94%"}, {"frequency_cm-1": 523, "symmetry": "E1g", "kinetic_energy_and_motion": "Be 100%"}, {"frequency_cm-1": 704, "symmetry": "E2g", "kinetic_energy_and_motion": "Be 100%"}, {"frequency_cm-1": 868, "symmetry": "A1g", "kinetic_energy_and_motion": "Be 100%"}], "optical_modes_by_where_symmetry_allows_them": {"Raman": "2A1g + 2E1g + 3E2g", "infrared": "2A2u + 3E1u", "neither Raman nor infrared": "A2g + 2B1g + B1u + 3B2u + 3E2u"}}, "structure": {"cell": {"a": 4.191, "c": 6.798}, "sites": [["Fe", "4f", "1/3", "2/3", 0.0616], ["Be", "2a", 0, 0, 0], ["Be", "6h", 0.8296, 0.6592, 0.25]], "relaxed_in": "r²SCAN", "starting_structure": "a measured one from the Crystallography Open Database"}, "ground_state": {"method": "r²SCAN", "program": "dft", "energy_above_hull_meV_per_atom": 0, "magnetic_order": "ferromagnetic"}, "notes_on_the_results": {"notes": ["In r²SCAN the crystal has no gap, so any laser would be in resonance.", "A separate calculation of its harmonic spectrum, by frozen waves, found no imaginary mode at its own wavevectors."]}, "run_times": {"this_property": ["r²SCAN finite-difference Γ-point phonons with their ground state (12 atoms, 1,152 k-points, spin-polarised): 7.4 min on 16 vCPUs (Intel Xeon)."]}}